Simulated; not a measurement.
{"formula": "LiAgHgBr4", "space_group": "Imma", "property": "refractive index and optical absorption", "method": {"name": "r²SCAN+rVV10 by independent particles, moved to HSE06's gap, without excitons, local fields, phonons or spin–orbit coupling", "program": "dft", "known_error": "In our tests on 54 crystals with direct gaps over 1.2 eV, it missed the refractive index measured below the gap by 3% on average, while Abbe numbers were about a quarter too high, and absorption near the edge was often only half the measured."}, "notes": ["If p, d or f levels of Hg form a band edge, spin–orbit coupling mixes them, which can brighten a weak or forbidden transition, though not one that parity forbids, and can shrink the spread between polarisations.", "The onsets share the error of HSE06's gap. In our tests on 80 compounds of Cu or Ag, HSE06 missed the measured gap by 0.35 eV on average, and was usually too narrow.", "The remaining notes are on the crystal's structure and ground state.", "r²SCAN+rVV10 puts Cu's and Ag's filled d levels too high, so such a compound's gap is typically 1 to 2 eV too narrow, and can close."], "caution": "Some of these results are doubtful; see the notes after them.", "values": {"refractive_index_at_long_wavelengths": 2.12, "electronic_permittivity": 4.48, "refractive_index_at_589_nm": 2.33, "refractive_index_at_589_nm_by_polarisation": {"along a": 2.27, "along b": 2.38, "along c": 2.34}, "birefringence_at_long_wavelengths": 0.042, "birefringence_at_589_nm": 0.105, "abbe_number": null, "onset_of_direct_absorption_at_1_per_μm_eV": 2.21, "onset_above_band_gap_eV": 0.28, "onset_of_direct_absorption_at_10_per_μm_eV": 3.02, "direct_absorption_at_589_nm_per_μm": 0.19, "efficiency_of_an_ideal_solar_cell_0.5_μm_thick_by_direct_absorption_percent": 16.3}, "structure": {"cell": {"a": 8.048, "b": 8.205, "c": 11.514}, "sites": [["Li", "4a", 0, 0, 0], ["Ag", "4c", 0.25, 0.25, 0.25], ["Hg", "4e", 0, 0.25, 0.6276], ["Br", "8h", 0, 0.0106, 0.2364], ["Br", "8i", 0.23, 0.25, 0.0037]], "relaxed_in": "r²SCAN+rVV10", "starting_structure": "a calculated one from the Alexandria database"}, "ground_state": {"method": "r²SCAN+rVV10", "program": "dft", "energy_above_hull_meV_per_atom": 29, "magnetic_order": "none"}, "notes_on_the_results": {"notes": ["Every transition is moved up by 0.81 eV, which makes the least direct gap 1.94 eV, as in HSE06. That is also its band gap, to within 0.02 eV.", "The transition across r²SCAN+rVV10's least direct gap, at Γ, is forbidden or nearly so: its Kane energy 2|p|²/m is under 0.01 eV. The first transition at that point whose mean Kane energy is 1 eV or more lies 0.32 eV higher.", "Some polarisation reaches 1 per μm at 2.17 eV, and at 2.26 eV all of them do, a spread of 0.09 eV. By axis, it is first reached at 2.23 eV along a, 2.26 eV along b and 2.17 eV along c.", "Up to 9 eV, the mean ε₂, smoothed by 0.1 eV, has 5 peaks, of which the lowest in energy and the most prominent are 3.8 at 3.5 eV, 3.1 at 4.8 eV, 4.3 at 7.3 eV and 4.6 at 8.1 eV.", "Light of 589 nm lies above the direct gap, so the index there is the real part of a complex one, which we haven't tested and which can change fast with the wavelength. The mean index rises by 0.1524 from 656 to 486 nm, for an Abbe number of 8.7, which doesn't count, since the crystal absorbs at or near those wavelengths.", "Sunlight (AM1.5G) offers 16.2 mA/cm² above the band gap of 1.93 eV, of which a film 500 nm thick on a mirror, with no reflection at its front, absorbs 10.9. With only the radiative loss of a perfect absorber with that gap, a film's efficiency would be 16.3%."]}, "run_times": {"this_property": ["HSE06 single point with band energies (14 atoms, 48 k-points, bands at 3 k-points): 31 s on 16 vCPUs (Intel Xeon).", "r²SCAN+rVV10 single point with independent-particle optics (14 atoms, 48 k-points, 139 bands, k·p interpolation between the k-points): 74 s on 4 vCPUs (Intel Xeon).", "r²SCAN+rVV10 single point with independent-particle optics (14 atoms, 48 k-points, 1 k-point for the optics, 22 empty bands): 35 s on 4 vCPUs (Intel Xeon).", "Together these used 16 vCPU-minutes."]}}